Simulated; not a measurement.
{"title": "Cl* + H* → HCl(g), at neighbouring atoms of two dimers in one row (Si–Cl and Si–H) on Si(001)-2×1, with one Sb atom as the first atom's partner in its dimer", "sort": "recombinative desorption", "process": "epitaxy on Si from the vapour, or its doping, pretreatment or contamination", "equation": "Cl* + H* → HCl(g)", "surface": "Si(001)-2×1, with one Sb atom as the first atom's partner in its dimer: rows of dimers, eight to a cell. It is clean but for the reacting site. The site is neighbouring atoms of two dimers in one row (Si and Si), of which the first bears Cl and the second H. In the equation, * marks a group on the surface.", "series": [{"series": "recombinative desorption, as a guest atom changes (reaction: Cl* + H* → HCl(g); crystal: Si; face: (001)-2×1; cover of the other sites: none; at neighbouring atoms of two dimers in one row (Si–Cl and Si–H))", "what_changes": "a guest atom", "here": "with one Sb atom as the first atom's partner in its dimer"}, {"series": "recombinative desorption, as the reaction changes (crystal: Si; face: (001)-2×1; cover of the other sites: none; site: neighbouring atoms of two dimers in one row; a guest atom: with one Sb atom as the first atom's partner in its dimer)", "what_changes": "the reaction", "here": "Cl* + H* → HCl(g), at neighbouring atoms of two dimers in one row (Si–Cl and Si–H)"}, {"series": "recombinative desorption, as the crystal changes (reaction: Cl* + H* → HCl(g); face: (001)-2×1; cover of the other sites: none; site: neighbouring atoms of two dimers in one row; a guest atom: with one Sb atom as the first atom's partner in its dimer)", "what_changes": "the crystal", "here": "Si, at neighbouring atoms of two dimers in one row (Si–Cl and Si–H)"}, {"series": "recombinative desorption, as the cover of the other sites changes (reaction: Cl* + H* → HCl(g); crystal: Si; face: (001)-2×1; a guest atom: with one Sb atom as the first atom's partner in its dimer; at neighbouring atoms of two dimers in one row (Si–Cl and Si–H))", "what_changes": "the cover of the other sites", "here": "none"}], "method": {"slab": "The slab has 7 atomic layers, and was built at the bulk's r²SCAN+rVV10 lattice constants. Its lowest two layers are held, as is the underside's ending of H. The top's reconstruction and cover were chosen, and weren't tested against others. For this record DFT relaxed all but the 64 held atoms of the slab's 146 (Si₁₁₁SbH₃₃Cl), in a periodic cell of 15.37 by 15.37 Å at 90° (2.36 nm²) that is 22.5 Å high.", "dft": "Plane-wave PAW DFT in our DFT code, with a cutoff of 510 eV (around which the plane waves fade out), the single k-point (0.25, 0.25), Gaussian smearing of 0.02 eV and a dipole correction. Each gas is one molecule in a box, at the same cutoff. Structures were converged on r²SCAN+rVV10's own forces, to 0.03 eV/Å unless a doubt says otherwise, by our optimiser, in which a learned potential only chooses the next point. Each energy is then a single point with a search for lower electronic states, magnetic ones included. The values in HSE06-D3(BJ), rev-vdW-DF2 and RPBE are such single points on r²SCAN+rVV10's structures, and not those methods' own minima or saddles. RPBE has no dispersion term, so can put a state that dispersion binds, as it does a large adsorbed molecule, far too high.", "search": "Paths were searched with the potential PET-MAD (PET-MAD-S 1.6, learned from r²SCAN without spin), with D3(BJ) added. From 1 choice of reacting atoms it relaxed 80 poses with the bonds half made, tried to climb from 1 of them to saddles, and drove the bonds from 10 other starts, and found 10 paths, repeats included. One of the lowest paths was then tried in DFT. Each saddle has a negative curvature in DFT, and was followed down on both sides. A lower path, or another reaction altogether, may exist.", "zero_point_terms": "They are harmonic, from the vibrations of 9 atoms at and around the reacting bonds, with all the others held. Each is for r²SCAN+rVV10's own states, and needn't suit a method whose value is between others.", "warnings": "The optimiser's points go through the program's interface for dynamics, which can warn of a trajectory's energy whenever the search jumps to an unrelated structure. A real change of electronic state at a given structure shows against its single point, and is then listed as a doubt."}, "known_errors": ["This sort of step missed our check against measurements. Against 6 measured barriers to the desorption of H₂ from Si, Ge and diamond, and of HCl and HBr from Ge, with zero-point terms added and the lowest of our mechanisms for each, r²SCAN+rVV10 was off by 0.33 eV on average (15% of their mean size), and too high in 4. On the same structures the error was 0.34 eV (15%) in HSE06-D3(BJ), 0.43 eV (19%) in rev-vdW-DF2, 0.49 eV (21%) in RPBE. Of 8 differences over 0.3 eV between those cases, r²SCAN+rVV10 had the right sign in 8, and was off by 0.63 eV (39%) on average. Most of the references rest on desorption peaks with an assumed prefactor, and are uncertain by about 15%. The largest misses, on diamond, are each for one mechanism. ", "In 94 random steps of this kind, a second search with two to four times the tries found a path more than 0.1 eV lower, or one with no barrier, in 6, where barriers averaged 1.0 eV. Six slower ones hadn't ended, and neither search can find a mechanism that wasn't among its routes.", "On our structures, mostly of non-metals, VASP's single points repeated 133 of r²SCAN+rVV10's barriers to 0.008 eV on average (1% of their mean size), and 159 reaction energies to 0.012 eV (1%). A finer k-mesh moved such values by under 0.01 eV on average (under 1%), and by 0.17 eV at most.", "Energies are electronic ones, extrapolated to no smearing, with no zero-point, thermal or entropy terms and no spin–orbit coupling. They hold for this slab and coverage, and the slab's size wasn't varied for this case."], "doubts": ["Some of these results are doubtful; see the notes after them."], "reacting_bonds": {"site_and_mechanism": "the two groups join and leave", "bonds_to_form": ["Cl146–H145"], "bonds_to_break": ["Si15–H145"], "bonds_free_to_break_or_stay": ["Si11–Cl146"]}, "outcome": "One saddle was found on the path. The path's largest rise is from the surface before the step to the products apart.", "values": [{"quantity": "barrier", "definition": "The energy of the saddle less that of the surface before the step.", "eV": {"r²SCAN+rVV10": 2.75, "HSE06-D3(BJ)": 2.66, "rev-vdW-DF2": 2.43, "RPBE": 2.37}, "agreement": "The slab's 3 methods with dispersion span 0.32 eV, or 12% of r²SCAN+rVV10's value.", "zero_point_term_to_add_eV": {"r²SCAN+rVV10": -0.06}}, {"quantity": "reverse barrier", "definition": "The energy of the saddle less that of intermediate 1.", "eV": {"r²SCAN+rVV10": 0.16, "HSE06-D3(BJ)": 0.16, "rev-vdW-DF2": 0.11, "RPBE": 0.03}, "agreement": "The slab's 3 methods with dispersion span 0.05 eV, or 31% of r²SCAN+rVV10's value.", "zero_point_term_to_add_eV": {"r²SCAN+rVV10": -0.01}}, {"quantity": "largest rise", "definition": "Each method's own largest rise from one state to a later one, between the reactants and the products, among the states that it calculated. In r²SCAN+rVV10 it's from the surface before the step to the products apart.", "eV": {"r²SCAN+rVV10": 3.0, "HSE06-D3(BJ)": 2.94, "rev-vdW-DF2": 2.73, "RPBE": 2.39}, "agreement": "The slab's 3 methods with dispersion span 0.27 eV, or 9% of r²SCAN+rVV10's value.", "zero_point_term_to_add_eV": {"r²SCAN+rVV10": -0.08}}, {"quantity": "reaction energy", "definition": "The energy of the products apart less that of the surface before the step. It's negative where the step releases energy. The surface after is the lowest of 3 relaxed forms.", "eV": {"r²SCAN+rVV10": 3.0, "HSE06-D3(BJ)": 2.94, "rev-vdW-DF2": 2.73, "RPBE": 2.39}, "agreement": "The slab's 3 methods with dispersion agree on the sign, and span 0.27 eV, or 9% of r²SCAN+rVV10's value. RPBE, without dispersion, has the same sign as r²SCAN+rVV10.", "zero_point_term_to_add_eV": {"r²SCAN+rVV10": -0.08}}, {"quantity": "reaction energy before anything leaves", "definition": "The energy of the path's end less that of the surface before the step.", "eV": {"r²SCAN+rVV10": 2.73, "HSE06-D3(BJ)": 2.63, "rev-vdW-DF2": 2.46, "RPBE": 2.34}, "agreement": "The slab's 3 methods with dispersion agree on the sign, and span 0.27 eV, or 10% of r²SCAN+rVV10's value. RPBE, without dispersion, has the same sign as r²SCAN+rVV10.", "zero_point_term_to_add_eV": {"r²SCAN+rVV10": -0.06}}, {"quantity": "desorption energy of what leaves", "definition": "The energy of the products apart less that of the path's end. It includes the surface's relaxation afterwards, and no barrier to it was searched for.", "eV": {"r²SCAN+rVV10": 0.27, "HSE06-D3(BJ)": 0.31, "rev-vdW-DF2": 0.27, "RPBE": 0.05}, "agreement": "The slab's 3 methods with dispersion agree on the sign, and span 0.04 eV, or 15% of r²SCAN+rVV10's value. RPBE, without dispersion, has the same sign as r²SCAN+rVV10.", "zero_point_term_to_add_eV": {"r²SCAN+rVV10": -0.02}}], "rate_constants": {"about": "log₁₀ of rates in s⁻¹ over one saddle at one site, by harmonic transition-state theory. Each takes its method's energies, and r²SCAN+rVV10's quantum vibrations of the atoms that the zero-point terms cover, with those under 50 cm⁻¹ raised to that. The spread is that of the methods with dispersion. It isn't the whole error, since tunnelling, other paths, anharmonic motion and the other atoms' entropy are left out. None is given where a barrier is too low for the theory, or from a molecule that the method binds by under 3kT. They haven't been checked against measurements, and aren't rates of growth or etching.", "tables": [{"of": "From the surface before the step over the saddle. The products lie above this saddle, so the whole step can be far slower.", "rates": [{"celsius": 400, "log10_per_second": {"r²SCAN+rVV10": -6.6, "HSE06-D3(BJ)": -5.9, "rev-vdW-DF2": -4.2, "RPBE": -3.7}, "spread_in_decades": 2.4}, {"celsius": 600, "log10_per_second": {"r²SCAN+rVV10": -1.9, "HSE06-D3(BJ)": -1.4, "rev-vdW-DF2": 0.0, "RPBE": 0.3}, "spread_in_decades": 1.9}, {"celsius": 800, "log10_per_second": {"r²SCAN+rVV10": 1.1, "HSE06-D3(BJ)": 1.5, "rev-vdW-DF2": 2.6, "RPBE": 2.9}, "spread_in_decades": 1.5}, {"celsius": 1000, "log10_per_second": {"r²SCAN+rVV10": 3.1, "HSE06-D3(BJ)": 3.4, "rev-vdW-DF2": 4.4, "RPBE": 4.6}, "spread_in_decades": 1.3}]}, {"of": "Backwards from intermediate 1 over the saddle. The molecule can desorb instead, so this doesn't rank gases by how readily they react.", "rates": [{"celsius": 400, "log10_per_second": {"r²SCAN+rVV10": 11.2, "HSE06-D3(BJ)": 11.2, "rev-vdW-DF2": 11.6, "RPBE": null}, "spread_in_decades": 0.4}, {"celsius": 600, "log10_per_second": {"r²SCAN+rVV10": 11.5, "HSE06-D3(BJ)": 11.5, "rev-vdW-DF2": 11.8, "RPBE": null}, "spread_in_decades": 0.3}, {"celsius": 800, "log10_per_second": {"r²SCAN+rVV10": 11.7, "HSE06-D3(BJ)": 11.7, "rev-vdW-DF2": 11.9, "RPBE": null}, "spread_in_decades": 0.2}, {"celsius": 1000, "log10_per_second": {"r²SCAN+rVV10": 11.8, "HSE06-D3(BJ)": 11.8, "rev-vdW-DF2": 12.0, "RPBE": null}, "spread_in_decades": 0.2}]}]}, "notes": ["Where two minima follow each other on the path, the saddle between them wasn't located. They can differ in conformation or in bonding.", "HSE06-D3(BJ)'s values are less sure, since the program warned of the surface before the step, the saddle, intermediate 1, the path's end and the surface after the step (dispersion reference change)."], "states": {"about": "All of these are r²SCAN+rVV10's, unless a key names another method. An atom's number is its place in the cell, and a bonded neighbour is any atom within about 1.3 times the sum of the covalent radii, which at a saddle can be a mere contact. Energies count from the surface before the step, with any arriving gas far away. An imaginary wavenumber is from DFT's curvature along a direction that the optimiser's model gave, so its size is a lower limit. Stiff vibrations are the harmonic ones above 1300 cm⁻¹, of the atoms around the reacting bonds alone. Bader's charges are left out where their basins were doubtful, and on a slab with covalent bonds between like atoms, where their signs can mislead. Löwdin's are on another scale, and are too positive by the electrons that their orbitals miss, as their mean shows. Atoms' moments are Hirshfeld's. A slab's gap and edges are those of the whole thin slab at its k-points, surface states and underside included, so they aren't the material's own. Those points omit Γ, so they can overstate even the slab's gap, and serve only to compare states. Where a molecule has no bound empty level, its LUMO is a state of its box. The dipole is the whole cell's, and is positive where its positive end is on top.", "in_order": [{"state": "the surface before the step", "is": "a minimum", "energy_eV": 0.0, "lengths_Å": {"Cl146–H145": 3.89, "Si15–H145": 1.49, "Si11–Cl146": 2.08}, "stiff_vibrations_per_cm": [2176], "bonded_neighbours_Å": {"Si11": "Cl146 2.08, Si27 2.35, Si23 2.35, Sb12 2.67", "Si15": "H145 1.49, Si31 2.36, Si27 2.36, Si16 2.39", "H145": "Si15 1.49", "Cl146": "Si11 2.08"}, "loewdin_charges_e": {"Si11": 0.37, "Si15": 0.18, "H145": -0.03, "Cl146": -0.23, "mean of all atoms": 0.04}, "moments_muB": {"cell": 1.0, "Si16": 0.58}, "gap_eV": {"r²SCAN+rVV10": 0.59, "HSE06-D3(BJ)": 0.95}, "band_edges_from_the_vacuum_eV": {"r²SCAN+rVV10": {"highest_filled": -5.31, "lowest_empty": -4.72}, "HSE06-D3(BJ)": {"highest_filled": -5.47, "lowest_empty": -4.52}}, "dipole_e_Å": -0.33}, {"state": "the path's start", "is": "a minimum", "energy_eV": 0.0, "lengths_Å": {"Cl146–H145": 3.89, "Si15–H145": 1.49, "Si11–Cl146": 2.08}}, {"state": "the saddle", "is": "a saddle", "energy_eV": 2.75, "lengths_Å": {"Cl146–H145": 1.34, "Si15–H145": 2.25, "Si11–Cl146": 3.36}, "angles_deg": {"Si15–H145–Cl146": 162, "Si11–Cl146–H145": 79}, "imaginary_wavenumber_per_cm": 46, "stiff_vibrations_per_cm": [2127], "bonded_neighbours_Å": {"Si11": "Si27 2.32, Si23 2.32, Sb12 2.62", "Si15": "Si16 2.33, Si31 2.37, Si27 2.38", "H145": "Cl146 1.34", "Cl146": "H145 1.34"}, "loewdin_charges_e": {"Si11": 0.12, "Si15": -0.16, "H145": 0.21, "Cl146": -0.21, "mean of all atoms": 0.04}, "moments_muB": {"cell": 1.0, "Si11": 0.37}, "gap_eV": {"r²SCAN+rVV10": 0.25, "HSE06-D3(BJ)": 0.45}, "dipole_e_Å": -0.42}, {"state": "intermediate 1", "is": "a minimum", "energy_eV": 2.59, "lengths_Å": {"Cl146–H145": 1.32, "Si15–H145": 2.63, "Si11–Cl146": 5.65}, "stiff_vibrations_per_cm": [2349], "bonded_neighbours_Å": {"Si11": "Si27 2.34, Si23 2.34, Sb12 2.65", "Si15": "Si16 2.35, Si31 2.38, Si27 2.39", "H145": "Cl146 1.32", "Cl146": "H145 1.32"}, "loewdin_charges_e": {"Si11": 0.03, "Si15": -0.2, "H145": 0.24, "Cl146": -0.06, "mean of all atoms": 0.04}, "moments_muB": {"cell": 1.0, "Si11": 0.58}, "gap_eV": {"r²SCAN+rVV10": 0.58, "HSE06-D3(BJ)": 0.91}, "dipole_e_Å": -0.21}, {"state": "the path's end", "is": "a minimum", "energy_eV": 2.73, "lengths_Å": {"Cl146–H145": 1.33, "Si15–H145": 2.24, "Si11–Cl146": 3.84}, "stiff_vibrations_per_cm": [2191], "bonded_neighbours_Å": {"Si11": "Si27 2.34, Si23 2.34, Sb12 2.65", "Si15": "Si16 2.33, Si31 2.37, Si27 2.38", "H145": "Cl146 1.33", "Cl146": "H145 1.33"}, "loewdin_charges_e": {"Si11": 0.05, "Si15": -0.15, "H145": 0.2, "Cl146": -0.23, "mean of all atoms": 0.04}, "moments_muB": {"cell": 1.0, "Si11": 0.56}, "gap_eV": {"r²SCAN+rVV10": 0.45, "HSE06-D3(BJ)": 0.78}, "dipole_e_Å": -0.52}, {"state": "the surface after the step", "is": "a minimum", "bonded_neighbours_Å": {"Si11": "Si27 2.34, Si23 2.34, Sb12 2.65", "Si15": "Si16 2.32, Si31 2.37, Si27 2.39"}, "loewdin_charges_e": {"Si11": 0.04, "Si15": -0.13, "mean of all atoms": 0.04}, "moments_muB": {"cell": 1.0, "Si11": 0.58}, "gap_eV": {"r²SCAN+rVV10": 0.49, "HSE06-D3(BJ)": 0.83}, "band_edges_from_the_vacuum_eV": {"r²SCAN+rVV10": {"highest_filled": -5.19, "lowest_empty": -4.69}, "HSE06-D3(BJ)": {"highest_filled": -5.31, "lowest_empty": -4.49}}, "dipole_e_Å": -0.27}, {"state": "the leaving gas", "is": "a molecule of HCl", "lengths_Å": {"Cl146–H145": 1.28}, "stiff_vibrations_per_cm": [2975], "bonded_neighbours_Å": {"H145": "Cl146 1.28", "Cl146": "H145 1.28"}, "loewdin_charges_e": {"H145": 0.28, "Cl146": -0.19, "mean of all atoms": 0.05}, "homo_lumo_gap_eV": {"r²SCAN+rVV10": 7.77, "HSE06-D3(BJ)": 8.29}}]}, "structures": {"about": "Positions in Å of the reacting groups and the atoms that hold them, with the vacuum along +z. The slab is periodic in its plane, so two bonded atoms may be printed a cell apart. The minima and saddles are r²SCAN+rVV10's.", "the path's start": "Si11 8.31 7.67 14.97; Sb12 10.94 7.68 15.45; Si15 8.44 11.53 14.99; Si16 10.82 11.55 14.90; Si23 7.81 5.70 13.79; Si27 7.80 9.62 13.76; Si31 7.79 13.43 13.76; H145 7.89 11.54 16.38; Cl146 7.36 7.71 16.82", "the saddle": "Si11 8.37 7.70 14.75; Sb12 10.89 7.70 15.45; Si15 8.32 11.53 15.18; Si16 10.56 11.59 14.51; Si23 7.77 5.67 13.80; Si27 7.79 9.70 13.74; Si31 7.78 13.38 13.80; H145 7.76 10.21 16.92; Cl146 7.47 9.13 17.65", "the path's end": "Si11 8.31 7.69 14.92; Sb12 10.89 7.69 15.48; Si15 8.31 11.54 15.18; Si16 10.54 11.59 14.51; Si23 7.79 5.70 13.79; Si27 7.79 9.68 13.79; Si31 7.78 13.38 13.79; H145 8.59 10.58 17.18; Cl146 8.96 9.70 18.12"}, "notes_on_the_results": {"doubts": ["At the saddle none of the step's own bonds is clearly forming or breaking: each is either well beyond a bond's length or little changed by the unstable mode, in which Cl146 moves most. So it's either a very loose saddle or that of another motion on the way, such as a group's turning. Values that rest on it are this path's, and a better path may lie lower."]}, "run_times": ["relaxations with the learned potential PET-MAD and D3(BJ) (146 atoms): 130 s on 8 vCPUs (AMD EPYC).", "r²SCAN+rVV10 relaxation in our DFT code, with the learned potential PET-MAD choosing the steps, 7 runs (144 to 146 atoms): 290 to 1,573 s each on 16 vCPUs (AMD EPYC, Intel Xeon).", "r²SCAN+rVV10 single point in our DFT code, with a search for lower electronic states, 11 runs (144 to 146 atoms): 139 to 769 s each on 16 vCPUs (AMD EPYC, Intel Xeon).", "search for the step's paths with the learned potential PET-MAD and D3(BJ) (146 atoms): 619 s on 16 vCPUs (Intel Xeon).", "r²SCAN+rVV10 search for saddles and their ends in our DFT code, with the learned potential PET-MAD choosing the steps (146 atoms): 9,004 s on 16 vCPUs (AMD EPYC).", "r²SCAN+rVV10 relaxation of a molecule in our DFT code, with the learned potential PET-MAD choosing the steps (2 atoms): 27 s on 8 vCPUs (AMD EPYC).", "r²SCAN+rVV10 single point of a molecule in our DFT code, with a search for lower electronic states (2 atoms): 26 s on 8 vCPUs (AMD EPYC).", "rev-vdW-DF2 single point of a molecule in our DFT code, with a search for lower electronic states (2 atoms): 18 s on 8 vCPUs (Intel Xeon).", "RPBE single point of a molecule in our DFT code, with a search for lower electronic states (2 atoms): 11 s on 8 vCPUs (Intel Xeon).", "HSE06-D3(BJ) single point of a molecule in our DFT code, with a search for lower electronic states (2 atoms): 17 s on 8 vCPUs (Intel Xeon).", "rev-vdW-DF2 single point in our DFT code, with a search for lower electronic states, 2 runs (146 atoms): 116 to 135 s each on 16 vCPUs (AMD EPYC).", "RPBE single point in our DFT code, with a search for lower electronic states, 2 runs (146 atoms): 113 to 137 s each on 16 vCPUs (AMD EPYC).", "HSE06-D3(BJ) single point in our DFT code, with a search for lower electronic states, 2 runs (146 atoms): 18 to 19 s each on one H200.", "rev-vdW-DF2 single points on 3 structures in our DFT code, with a search for lower electronic states (146 atoms): 240 s on 16 vCPUs (AMD EPYC).", "RPBE single points on 3 structures in our DFT code, with a search for lower electronic states (146 atoms): 298 s on 16 vCPUs (AMD EPYC).", "HSE06-D3(BJ) single points on 3 structures in our DFT code, with a search for lower electronic states (146 atoms): 56 s on one H200.", "r²SCAN+rVV10 force constants by finite differences in our DFT code, 5 runs (144 to 146 atoms): 1,373 to 2,040 s each on 16 vCPUs (AMD EPYC, Intel Xeon).", "r²SCAN+rVV10 force constants by finite differences in our DFT code (2 atoms): 33 s on 8 vCPUs (AMD EPYC)."]}